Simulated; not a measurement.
{"material": "amorphous La₀.₉Lu₀.₁O₁.₅ on GaN", "family": "amorphous insulators on GaN and silicon carbide", "design": {"channel": "GaN", "host": "La", "guest": "Lu", "share": 0.1, "nitrogen": 0}, "what": "one periodic stack of partly crystallised La₀.₉Lu₀.₁O₁.₅ and GaN(0001), with two interfaces", "formula": "Ga120La36Lu4H18N120O69", "method": "Quenched from the melt with the learned potential PET-MAD, and partly relaxed in r²SCAN with the channel's inner planes held. The barriers use this stack's line-up, HSE06 edges for the channel, and dielectric-dependent PBE0 edges for the vibrating glass. The channel is two mirrored halves, whose backs are capped with hydrogen and face each other across a gap.", "check_against_measurements": {"summary": "Barriers for holes were compared with 18 photoemission values from three groups, mostly of simple oxides on GaN. A change of insulator within one group's values was 0.63 eV off, against 1.03 eV for predicting no change, but among the metal oxides alone it was hardly better than predicting no change. Barriers for electrons failed the same check (1.6 eV off, no better than no change), and oxynitrides, the interface's own dipole and the other properties are unchecked.", "properties": {"barrier for holes": {"bar": "missed, with an error in a change of 0.63 eV, where 0.5 was allowed and predicting no change gives 1.03", "least_change_taken_as_resolved": "0.65 eV"}}, "failed": {"barrier for electrons": "an error in a change of 1.63 eV, against a bar of 0.50 and 1.60 for predicting no change"}}, "known_limit": "Against 12 measured cases on GaN and SiC, ten of this method's conduction edges were within about 0.8 eV, as often high as low. MgO's was about 3 eV too low, and that of an oxide of Al and Ti 1.5 eV too high. So a change in the barrier for electrons between insulators was no better than predicting none.", "caveats": ["By our own rule, a cell is partly crystallised if its cations' strongest Bragg peak is over half a perfect crystal's. Glassy ones have 0.15 to 0.4 of it, and some lie between.", "The hybrid's gaps of these glasses can miss those of real films by about 2 eV either way. Silica's is 9.9 eV against a measured 8.9 (Afanas'ev and Stesmans, 2000), and MgO's barriers on GaN are 2.3 eV for holes and 0.1 for electrons, against a measured 1.2 and 2.8 (Supardan and colleagues, 2019)."], "against_photoemission": "This very pair wasn't compared. In the check's La₂O₃ on GaN, the barrier for holes is 0.97 eV below one group's measured value. This design may miss by another amount.", "quench_ps": 13.8, "partly_crystallised": true, "strongest_bragg_peak_of_the_cations": 0.511, "barriers_ev": {"electrons": 1.949, "holes": -0.104}, "r2scan_gap_at_one_k_point_ev": 1.915, "largest_force_left_ev_angstrom": 0.191, "structure_from_learned_potential": {"lattice_angstrom": [[9.567, 5.524, 0.0], [-9.567, 5.524, 0.0], [0.0, 0.0, 49.481]], "sites_fractional": [["Ga", 0.996, 0.4963, 0.5698], ["Ga", 0.1728, 0.8365, 0.5684], ["Ga", 0.0001, 0.0026, 0.569], ["Ga", 0.172, 0.3344, 0.5695], ["Ga", 0.3341, 0.6657, 0.5604], ["Ga", 0.3305, 0.1621, 0.568], ["Ga", 0.5071, 0.4985, 0.5685], ["Ga", 0.6644, 0.8318, 0.568], ["Ga", 0.5029, 0.004, 0.5676], ["Ga", 0.6662, 0.3345, 0.5581], ["Ga", 0.8342, 0.6681, 0.5679], ["Ga", 0.8387, 0.1689, 0.5587], ["N", 0.1634, 0.6626, 0.5553], ["N", 0.337, 0.0004, 0.5537], ["N", 0.1665, 0.1678, 0.5547], ["N", 0.3396, 0.5002, 0.5546], ["N", 0.4998, 0.8359, 0.5539], ["N", 0.4968, 0.3293, 0.5532], ["N", 0.6679, 0.6679, 0.5542], ["N", 0.8307, 0.9978, 0.5538], ["N", 0.6706, 0.1685, 0.5526], ["N", 0.8351, 0.5015, 0.5536], ["N", 0.0034, 0.8349, 0.5552], ["N", 0.0063, 0.3367, 0.5543], ["Ga", 0.1648, 0.667, 0.5145], ["Ga", 0.3332, 0.0001, 0.5147], ["Ga", 0.1661, 0.1663, 0.5153], ["Ga", 0.3342, 0.4981, 0.5143], ["Ga", 0.5017, 0.8351, 0.5139], ["Ga", 0.4966, 0.3326, 0.5135], ["Ga", 0.6669, 0.6665, 0.5149], ["Ga", 0.8336, 0.9971, 0.5138], ["Ga", 0.6654, 0.165, 0.5124], ["Ga", 0.8361, 0.5031, 0.5137], ["Ga", 0.0008, 0.8341, 0.5154], ["Ga", 0.0039, 0.3366, 0.5141], ["N", 0.0, 0.5, 0.5016], ["N", 0.1667, 0.8333, 0.5016], ["N", 0.0, 0.0, 0.5016], ["N", 0.1667, 0.3333, 0.5016], ["N", 0.3333, 0.6667, 0.5016], ["N", 0.3333, 0.1667, 0.5016], ["N", 0.5, 0.5, 0.5016], ["N", 0.6667, 0.8333, 0.5016], ["N", 0.5, 0.0, 0.5016], ["N", 0.6667, 0.3333, 0.5016], ["N", 0.8333, 0.6667, 0.5016], ["N", 0.8333, 0.1667, 0.5016], ["Ga", 0.0, 0.5, 0.4621], ["Ga", 0.1667, 0.8333, 0.4621], ["Ga", 0.0, 0.0, 0.4621], ["Ga", 0.1667, 0.3333, 0.4621], ["Ga", 0.3333, 0.6667, 0.4621], ["Ga", 0.3333, 0.1667, 0.4621], ["Ga", 0.5, 0.5, 0.4621], ["Ga", 0.6667, 0.8333, 0.4621], ["Ga", 0.5, 0.0, 0.4621], ["Ga", 0.6667, 0.3333, 0.4621], ["Ga", 0.8333, 0.6667, 0.4621], ["Ga", 0.8333, 0.1667, 0.4621], ["N", 0.1667, 0.6667, 0.4491], ["N", 0.3333, 1.0, 0.4491], ["N", 0.1667, 0.1667, 0.4491], ["N", 0.3333, 0.5, 0.4491], ["N", 0.5, 0.8333, 0.4491], ["N", 0.5, 0.3333, 0.4491], ["N", 0.6667, 0.6667, 0.4491], ["N", 0.8333, 1.0, 0.4491], ["N", 0.6667, 0.1667, 0.4491], ["N", 0.8333, 0.5, 0.4491], ["N", 0.0, 0.8333, 0.4491], ["N", 1.0, 0.3333, 0.4491], ["Ga", 0.1667, 0.6667, 0.4096], ["Ga", 0.3333, 1.0, 0.4096], ["Ga", 0.1667, 0.1667, 0.4096], ["Ga", 0.3333, 0.5, 0.4096], ["Ga", 0.5, 0.8333, 0.4096], ["Ga", 0.5, 0.3333, 0.4096], ["Ga", 0.6667, 0.6667, 0.4096], ["Ga", 0.8333, 1.0, 0.4096], ["Ga", 0.6667, 0.1667, 0.4096], ["Ga", 0.8333, 0.5, 0.4096], ["Ga", 0.0, 0.8333, 0.4096], ["Ga", 1.0, 0.3333, 0.4096], ["N", 0.0, 0.5, 0.3966], ["N", 0.1667, 0.8333, 0.3966], ["N", 0.0, 0.0, 0.3966], ["N", 0.1667, 0.3333, 0.3966], ["N", 0.3333, 0.6667, 0.3966], ["N", 0.3333, 0.1667, 0.3966], ["N", 0.5, 0.5, 0.3966], ["N", 0.6667, 0.8333, 0.3966], ["N", 0.5, 0.0, 0.3966], ["N", 0.6667, 0.3333, 0.3966], ["N", 0.8333, 0.6667, 0.3966], ["N", 0.8333, 0.1667, 0.3966], ["Ga", 0.0, 0.5, 0.3571], ["Ga", 0.1667, 0.8333, 0.3571], ["Ga", 0.0, 0.0, 0.3571], ["Ga", 0.1667, 0.3333, 0.3571], ["Ga", 0.3333, 0.6667, 0.3571], ["Ga", 0.3333, 0.1667, 0.3571], ["Ga", 0.5, 0.5, 0.3571], ["Ga", 0.6667, 0.8333, 0.3571], ["Ga", 0.5, 0.0, 0.3571], ["Ga", 0.6667, 0.3333, 0.3571], ["Ga", 0.8333, 0.6667, 0.3571], ["Ga", 0.8333, 0.1667, 0.3571], ["N", 0.1667, 0.6667, 0.3441], ["N", 0.3333, 1.0, 0.3441], ["N", 0.1667, 0.1667, 0.3441], ["N", 0.3333, 0.5, 0.3441], ["N", 0.5, 0.8333, 0.3441], ["N", 0.5, 0.3333, 0.3441], ["N", 0.6667, 0.6667, 0.3441], ["N", 0.8333, 1.0, 0.3441], ["N", 0.6667, 0.1667, 0.3441], ["N", 0.8333, 0.5, 0.3441], ["N", 0.0, 0.8333, 0.3441], ["N", 1.0, 0.3333, 0.3441], ["H", 0.3333, 1.0, 0.3235], ["H", 0.1667, 0.1667, 0.3235], ["H", 0.3333, 0.5, 0.3235], ["H", 0.5, 0.8333, 0.3235], ["H", 0.6667, 0.6667, 0.3235], ["H", 0.6667, 0.1667, 0.3235], ["H", 0.8333, 0.5, 0.3235], ["H", 0.0, 0.8333, 0.3235], ["H", 1.0, 0.3333, 0.3235], ["Ga", 0.0006, 0.5008, 0.008], ["Ga", 0.1745, 0.8301, 0.0008], ["Ga", 0.9963, 0.0, 0.9978], ["Ga", 0.1684, 0.3323, 0.0095], ["Ga", 0.3235, 0.6496, 0.0003], ["Ga", 0.329, 0.1598, 0.9989], ["Ga", 0.5012, 0.4942, 0.0003], ["Ga", 0.6611, 0.8316, 0.9979], ["Ga", 0.5005, 0.9988, 0.9996], ["Ga", 0.6643, 0.3314, 0.9983], ["Ga", 0.8428, 0.6723, 0.9973], ["Ga", 0.837, 0.1722, 0.9995], ["N", 0.1674, 0.663, 0.0152], ["N", 0.3354, 0.9995, 0.0135], ["N", 0.1629, 0.1621, 0.0131], ["N", 0.3381, 0.4954, 0.0152], ["N", 0.4921, 0.8245, 0.0119], ["N", 0.4979, 0.3268, 0.0125], ["N", 0.6701, 0.6664, 0.0109], ["N", 0.8299, 0.0001, 0.0115], ["N", 0.6693, 0.168, 0.0123], ["N", 0.8321, 0.5003, 0.012], ["N", 0.0062, 0.8374, 0.0117], ["N", 0.0018, 0.3344, 0.015], ["Ga", 0.1689, 0.6686, 0.0543], ["Ga", 0.3343, 0.0003, 0.0525], ["Ga", 0.1664, 0.1627, 0.0533], ["Ga", 0.3366, 0.5022, 0.0544], ["Ga", 0.4998, 0.8329, 0.0518], ["Ga", 0.4995, 0.332, 0.0521], ["Ga", 0.6677, 0.6675, 0.0515], ["Ga", 0.8327, 0.9994, 0.0517], ["Ga", 0.6664, 0.1667, 0.052], ["Ga", 0.8304, 0.5002, 0.0529], ["Ga", 0.0007, 0.8338, 0.0517], ["Ga", 0.9981, 0.3318, 0.055], ["N", 0.0, 0.5, 0.0654], ["N", 0.1667, 0.8333, 0.0654], ["N", 0.0, 0.0, 0.0654], ["N", 0.1667, 0.3333, 0.0654], ["N", 0.3333, 0.6667, 0.0654], ["N", 0.3333, 0.1667, 0.0654], ["N", 0.5, 0.5, 0.0654], ["N", 0.6667, 0.8333, 0.0654], ["N", 0.5, 0.0, 0.0654], ["N", 0.6667, 0.3333, 0.0654], ["N", 0.8333, 0.6667, 0.0654], ["N", 0.8333, 0.1667, 0.0654], ["Ga", 0.0, 0.5, 0.105], ["Ga", 0.1667, 0.8333, 0.105], ["Ga", 0.0, 0.0, 0.105], ["Ga", 0.1667, 0.3333, 0.105], ["Ga", 0.3333, 0.6667, 0.105], ["Ga", 0.3333, 0.1667, 0.105], ["Ga", 0.5, 0.5, 0.105], ["Ga", 0.6667, 0.8333, 0.105], ["Ga", 0.5, 0.0, 0.105], ["Ga", 0.6667, 0.3333, 0.105], ["Ga", 0.8333, 0.6667, 0.105], ["Ga", 0.8333, 0.1667, 0.105], ["N", 0.1667, 0.6667, 0.1179], ["N", 0.3333, 1.0, 0.1179], ["N", 0.1667, 0.1667, 0.1179], ["N", 0.3333, 0.5, 0.1179], ["N", 0.5, 0.8333, 0.1179], ["N", 0.5, 0.3333, 0.1179], ["N", 0.6667, 0.6667, 0.1179], ["N", 0.8333, 1.0, 0.1179], ["N", 0.6667, 0.1667, 0.1179], ["N", 0.8333, 0.5, 0.1179], ["N", 0.0, 0.8333, 0.1179], ["N", 1.0, 0.3333, 0.1179], ["Ga", 0.1667, 0.6667, 0.1575], ["Ga", 0.3333, 1.0, 0.1575], ["Ga", 0.1667, 0.1667, 0.1575], ["Ga", 0.3333, 0.5, 0.1575], ["Ga", 0.5, 0.8333, 0.1575], ["Ga", 0.5, 0.3333, 0.1575], ["Ga", 0.6667, 0.6667, 0.1575], ["Ga", 0.8333, 1.0, 0.1575], ["Ga", 0.6667, 0.1667, 0.1575], ["Ga", 0.8333, 0.5, 0.1575], ["Ga", 0.0, 0.8333, 0.1575], ["Ga", 1.0, 0.3333, 0.1575], ["N", 0.0, 0.5, 0.1704], ["N", 0.1667, 0.8333, 0.1704], ["N", 0.0, 0.0, 0.1704], ["N", 0.1667, 0.3333, 0.1704], ["N", 0.3333, 0.6667, 0.1704], ["N", 0.3333, 0.1667, 0.1704], ["N", 0.5, 0.5, 0.1704], ["N", 0.6667, 0.8333, 0.1704], ["N", 0.5, 0.0, 0.1704], ["N", 0.6667, 0.3333, 0.1704], ["N", 0.8333, 0.6667, 0.1704], ["N", 0.8333, 0.1667, 0.1704], ["Ga", 0.0, 0.5, 0.21], ["Ga", 0.1667, 0.8333, 0.21], ["Ga", 0.0, 0.0, 0.21], ["Ga", 0.1667, 0.3333, 0.21], ["Ga", 0.3333, 0.6667, 0.21], ["Ga", 0.3333, 0.1667, 0.21], ["Ga", 0.5, 0.5, 0.21], ["Ga", 0.6667, 0.8333, 0.21], ["Ga", 0.5, 0.0, 0.21], ["Ga", 0.6667, 0.3333, 0.21], ["Ga", 0.8333, 0.6667, 0.21], ["Ga", 0.8333, 0.1667, 0.21], ["N", 0.1667, 0.6667, 0.2229], ["N", 0.3333, 1.0, 0.2229], ["N", 0.1667, 0.1667, 0.2229], ["N", 0.3333, 0.5, 0.2229], ["N", 0.5, 0.8333, 0.2229], ["N", 0.5, 0.3333, 0.2229], ["N", 0.6667, 0.6667, 0.2229], ["N", 0.8333, 1.0, 0.2229], ["N", 0.6667, 0.1667, 0.2229], ["N", 0.8333, 0.5, 0.2229], ["N", 0.0, 0.8333, 0.2229], ["N", 1.0, 0.3333, 0.2229], ["H", 0.3333, 1.0, 0.2435], ["H", 0.1667, 0.1667, 0.2435], ["H", 0.3333, 0.5, 0.2435], ["H", 0.5, 0.8333, 0.2435], ["H", 0.6667, 0.6667, 0.2435], ["H", 0.6667, 0.1667, 0.2435], ["H", 0.8333, 0.5, 0.2435], ["H", 0.0, 0.8333, 0.2435], ["H", 1.0, 0.3333, 0.2435], ["O", 0.1529, 0.2605, 0.6639], ["O", 0.0862, 0.3946, 0.8238], ["La", 0.0555, 0.3996, 0.8721], ["La", 0.7634, 0.4243, 0.6324], ["O", 0.4822, 0.4762, 0.9632], ["La", 0.703, 0.0291, 0.6341], ["O", 0.9891, 0.0099, 0.9605], ["La", 0.8225, 0.4799, 0.754], ["O", 0.8802, 0.7518, 0.8422], ["O", 0.951, 0.4729, 0.9056], ["O", 0.6219, 0.2537, 0.7404], ["La", 0.3972, 0.7244, 0.6785], ["O", 0.3847, 0.2657, 0.8086], ["O", 0.1979, 0.851, 0.6051], ["O", 0.4135, 0.601, 0.9157], ["O", 0.817, 0.4631, 0.8016], ["O", 0.8306, 0.6523, 0.6045], ["O", 0.9584, 0.4616, 0.6053], ["O", 0.2729, 0.8711, 0.8165], ["La", 0.6839, 0.0859, 0.753], ["O", 0.8663, 0.6194, 0.6589], ["O", 0.2748, 0.5789, 0.9658], ["O", 0.6735, 0.3467, 0.961], ["O", 0.4857, 0.9432, 0.6566], ["O", 0.3295, 0.4481, 0.8575], ["La", 0.4245, 0.2771, 0.7553], ["O", 0.0502, 0.1534, 0.7319], ["La", 0.3055, 0.4432, 0.8096], ["La", 0.9939, 0.9474, 0.7599], ["La", 0.9016, 0.177, 0.8105], ["O", 0.5176, 0.1392, 0.8568], ["O", 0.7166, 0.8778, 0.8987], ["O", 0.3065, 0.8485, 0.7098], ["La", 0.0682, 0.6111, 0.8102], ["O", 0.2992, 0.14, 0.9624], ["O", 0.0463, 0.0703, 0.8033], ["O", 0.0258, 0.5599, 0.7276], ["La", 0.3508, 0.327, 0.6353], ["La", 0.863, 0.5942, 0.8772], ["O", 0.7582, 0.8833, 0.659], ["O", 0.3284, 0.1547, 0.6045], ["Lu", 0.3759, 0.0222, 0.6296], ["La", 0.7229, 0.6214, 0.81], ["O", 0.9962, 0.727, 0.775], ["La", 0.5021, 0.8836, 0.8151], ["La", 0.4098, 0.2841, 0.8646], ["O", 0.5192, 0.6651, 0.8098], ["O", 0.2489, 0.0301, 0.7665], ["La", 0.6667, 0.6494, 0.9382], ["La", 0.6765, 0.0653, 0.8749], ["La", 0.2439, 0.8097, 0.7554], ["La", 0.1512, 0.1028, 0.6942], ["La", 0.7688, 0.8948, 0.7051], ["Lu", 0.6702, 0.2871, 0.8273], ["La", 0.9504, 0.9632, 0.8651], ["La", 0.4764, 0.161, 0.9344], ["La", 0.5202, 0.6738, 0.757], ["O", 0.2138, 0.5951, 0.7773], ["La", 0.4997, 0.1041, 0.6935], ["O", 0.1628, 0.5969, 0.6687], ["La", 0.3839, 0.7863, 0.9411], ["O", 0.5305, 0.4758, 0.6042], ["O", 0.6471, 0.8321, 0.9604], ["O", 0.5436, 0.7104, 0.712], ["O", 0.7692, 0.9882, 0.8398], ["O", 0.2019, 0.0533, 0.8542], ["O", 0.1923, 0.362, 0.6056], ["O", 0.476, 0.8701, 0.7673], ["O", 0.7548, 0.8923, 0.7557], ["O", 0.3667, 0.1955, 0.7114], ["O", 0.6424, 0.8304, 0.6042], ["La", 0.2551, 0.8751, 0.8681], ["O", 0.3763, 0.2828, 0.9103], ["O", 0.8902, 0.2332, 0.9641], ["O", 0.8291, 0.2833, 0.8503], ["O", 0.3186, 0.9309, 0.914], ["O", 0.8279, 0.2662, 0.6465], ["O", 0.6568, 0.1177, 0.8021], ["O", 0.664, 0.5795, 0.8958], ["O", 0.3227, 0.4225, 0.76], ["O", 0.6412, 0.4531, 0.8439], ["O", 0.5442, 0.0465, 0.6029], ["Lu", 0.8367, 0.3509, 0.9385], ["O", 0.1979, 0.9572, 0.6605], ["La", 0.0605, 0.7111, 0.6908], ["La", 0.0734, 0.3962, 0.6417], ["O", 0.4378, 0.5679, 0.652], ["O", 0.458, 0.8375, 0.863], ["O", 0.0088, 0.8256, 0.8953], ["O", 0.6734, 0.0418, 0.7073], ["La", 0.0958, 0.8919, 0.9393], ["La", 0.5248, 0.6669, 0.8747], ["La", 0.6527, 0.6755, 0.6334], ["O", 0.5038, 0.0023, 0.9628], ["O", 0.6371, 0.5323, 0.7642], ["O", 0.1974, 0.801, 0.9651], ["O", 0.8695, 0.6906, 0.9603], ["O", 0.9819, 0.8687, 0.7126], ["La", 0.0154, 0.8489, 0.6284], ["O", 0.9076, 0.2901, 0.7656], ["Lu", 0.2304, 0.0519, 0.8103], ["O", 0.971, 0.1693, 0.8927], ["La", 0.2935, 0.3882, 0.9373], ["La", 0.1067, 0.3915, 0.7421], ["La", 0.8264, 0.0373, 0.9342], ["O", 0.5107, 0.2276, 0.6519], ["O", 0.7021, 0.1702, 0.9179], ["O", 0.9718, 0.9961, 0.605], ["O", 0.0896, 0.6307, 0.8571]]}, "structure_after_r2scan": {"lattice_angstrom": [[9.567, 5.524, 0.0], [-9.567, 5.524, 0.0], [0.0, 0.0, 49.481]], "sites_fractional": [["Ga", 0.9919, 0.4946, 0.5697], ["Ga", 0.1706, 0.837, 0.5688], ["Ga", 0.9991, 0.0026, 0.5691], ["Ga", 0.17, 0.3351, 0.5697], ["Ga", 0.3332, 0.6657, 0.5616], ["Ga", 0.3287, 0.1639, 0.5681], ["Ga", 0.5063, 0.4991, 0.5692], ["Ga", 0.6636, 0.8337, 0.5686], ["Ga", 0.5011, 0.0052, 0.5679], ["Ga", 0.6661, 0.3346, 0.5597], ["Ga", 0.8324, 0.6686, 0.568], ["Ga", 0.8378, 0.1697, 0.56], ["N", 0.1623, 0.6626, 0.5556], ["N", 0.3349, 0.0011, 0.5538], ["N", 0.1646, 0.1686, 0.5545], ["N", 0.339, 0.5009, 0.5547], ["N", 0.4979, 0.8367, 0.5541], ["N", 0.4971, 0.3304, 0.5535], ["N", 0.6661, 0.6692, 0.5544], ["N", 0.8297, 0.9987, 0.5537], ["N", 0.6698, 0.1688, 0.5525], ["N", 0.8331, 0.5024, 0.5532], ["N", 0.0022, 0.8351, 0.5549], ["N", 0.0049, 0.3368, 0.554], ["Ga", 0.1646, 0.6668, 0.5151], ["Ga", 0.333, 0.0002, 0.5151], ["Ga", 0.1658, 0.1665, 0.5155], ["Ga", 0.3343, 0.4984, 0.5148], ["Ga", 0.5013, 0.8351, 0.5145], ["Ga", 0.497, 0.3327, 0.5141], ["Ga", 0.6666, 0.6667, 0.5154], ["Ga", 0.8334, 0.9975, 0.5143], ["Ga", 0.6657, 0.1655, 0.5129], ["Ga", 0.8353, 0.5027, 0.5141], ["Ga", 0.0006, 0.834, 0.5157], ["Ga", 0.0034, 0.3361, 0.5144], ["N", 0.0, 0.5, 0.5016], ["N", 0.1667, 0.8333, 0.5016], ["N", 0.0, 0.0, 0.5016], ["N", 0.1667, 0.3333, 0.5016], ["N", 0.3333, 0.6667, 0.5016], ["N", 0.3333, 0.1667, 0.5016], ["N", 0.5, 0.5, 0.5016], ["N", 0.6667, 0.8333, 0.5016], ["N", 0.5, 0.0, 0.5016], ["N", 0.6667, 0.3333, 0.5016], ["N", 0.8333, 0.6667, 0.5016], ["N", 0.8333, 0.1667, 0.5016], ["Ga", 0.0, 0.5, 0.4621], ["Ga", 0.1667, 0.8333, 0.4621], ["Ga", 0.0, 0.0, 0.4621], ["Ga", 0.1667, 0.3333, 0.4621], ["Ga", 0.3333, 0.6667, 0.4621], ["Ga", 0.3333, 0.1667, 0.4621], ["Ga", 0.5, 0.5, 0.4621], ["Ga", 0.6667, 0.8333, 0.4621], ["Ga", 0.5, 0.0, 0.4621], ["Ga", 0.6667, 0.3333, 0.4621], ["Ga", 0.8333, 0.6667, 0.4621], ["Ga", 0.8333, 0.1667, 0.4621], ["N", 0.1667, 0.6667, 0.4491], ["N", 0.3333, 1.0, 0.4491], ["N", 0.1667, 0.1667, 0.4491], ["N", 0.3333, 0.5, 0.4491], ["N", 0.5, 0.8333, 0.4491], ["N", 0.5, 0.3333, 0.4491], ["N", 0.6667, 0.6667, 0.4491], ["N", 0.8333, 1.0, 0.4491], ["N", 0.6667, 0.1667, 0.4491], ["N", 0.8333, 0.5, 0.4491], ["N", 0.0, 0.8333, 0.4491], ["N", 1.0, 0.3333, 0.4491], ["Ga", 0.1667, 0.6667, 0.4096], ["Ga", 0.3333, 1.0, 0.4096], ["Ga", 0.1667, 0.1667, 0.4096], ["Ga", 0.3333, 0.5, 0.4096], ["Ga", 0.5, 0.8333, 0.4096], ["Ga", 0.5, 0.3333, 0.4096], ["Ga", 0.6667, 0.6667, 0.4096], ["Ga", 0.8333, 1.0, 0.4096], ["Ga", 0.6667, 0.1667, 0.4096], ["Ga", 0.8333, 0.5, 0.4096], ["Ga", 0.0, 0.8333, 0.4096], ["Ga", 1.0, 0.3333, 0.4096], ["N", 0.0, 0.5, 0.3966], ["N", 0.1667, 0.8333, 0.3966], ["N", 0.0, 0.0, 0.3966], ["N", 0.1667, 0.3333, 0.3966], ["N", 0.3333, 0.6667, 0.3966], ["N", 0.3333, 0.1667, 0.3966], ["N", 0.5, 0.5, 0.3966], ["N", 0.6667, 0.8333, 0.3966], ["N", 0.5, 0.0, 0.3966], ["N", 0.6667, 0.3333, 0.3966], ["N", 0.8333, 0.6667, 0.3966], ["N", 0.8333, 0.1667, 0.3966], ["Ga", 0.0, 0.5, 0.3571], ["Ga", 0.1667, 0.8333, 0.3571], ["Ga", 0.0, 0.0, 0.3571], ["Ga", 0.1667, 0.3333, 0.3571], ["Ga", 0.3333, 0.6667, 0.3571], ["Ga", 0.3333, 0.1667, 0.3571], ["Ga", 0.5, 0.5, 0.3571], ["Ga", 0.6667, 0.8333, 0.3571], ["Ga", 0.5, 0.0, 0.3571], ["Ga", 0.6667, 0.3333, 0.3571], ["Ga", 0.8333, 0.6667, 0.3571], ["Ga", 0.8333, 0.1667, 0.3571], ["N", 0.1667, 0.6667, 0.3441], ["N", 0.3333, 1.0, 0.3441], ["N", 0.1667, 0.1667, 0.3441], ["N", 0.3333, 0.5, 0.3441], ["N", 0.5, 0.8333, 0.3441], ["N", 0.5, 0.3333, 0.3441], ["N", 0.6667, 0.6667, 0.3441], ["N", 0.8333, 1.0, 0.3441], ["N", 0.6667, 0.1667, 0.3441], ["N", 0.8333, 0.5, 0.3441], ["N", 0.0, 0.8333, 0.3441], ["N", 1.0, 0.3333, 0.3441], ["H", 0.3333, 1.0, 0.3235], ["H", 0.1667, 0.1667, 0.3235], ["H", 0.3333, 0.5, 0.3235], ["H", 0.5, 0.8333, 0.3235], ["H", 0.6667, 0.6667, 0.3235], ["H", 0.6667, 0.1667, 0.3235], ["H", 0.8333, 0.5, 0.3235], ["H", 0.0, 0.8333, 0.3235], ["H", 1.0, 0.3333, 0.3235], ["Ga", 0.0032, 0.5034, 0.0067], ["Ga", 0.1734, 0.8314, 1.0], ["Ga", 0.9952, 0.0006, 0.9968], ["Ga", 0.1688, 0.3358, 0.0079], ["Ga", 0.3248, 0.6525, 0.0], ["Ga", 0.3289, 0.1624, 0.9985], ["Ga", 0.5012, 0.4955, 0.0006], ["Ga", 0.6616, 0.8315, 0.9989], ["Ga", 0.4996, 0.9979, 0.999], ["Ga", 0.6625, 0.3313, 0.9983], ["Ga", 0.8402, 0.6718, 0.9965], ["Ga", 0.8363, 0.1726, 0.9993], ["N", 0.1683, 0.6655, 0.0152], ["N", 0.335, 0.0009, 0.0131], ["N", 0.1618, 0.1643, 0.0127], ["N", 0.338, 0.4973, 0.0153], ["N", 0.4924, 0.8259, 0.0124], ["N", 0.4975, 0.3277, 0.013], ["N", 0.6703, 0.6664, 0.0118], ["N", 0.8306, 0.0017, 0.0119], ["N", 0.6683, 0.1679, 0.0123], ["N", 0.8331, 0.5008, 0.0118], ["N", 0.0045, 0.8375, 0.0115], ["N", 0.0017, 0.3358, 0.0148], ["Ga", 0.1687, 0.6686, 0.0538], ["Ga", 0.3342, 0.0004, 0.052], ["Ga", 0.1661, 0.1634, 0.0526], ["Ga", 0.3362, 0.5019, 0.054], ["Ga", 0.4994, 0.833, 0.0517], ["Ga", 0.4993, 0.3319, 0.052], ["Ga", 0.6678, 0.6673, 0.0514], ["Ga", 0.833, 0.9998, 0.0514], ["Ga", 0.6661, 0.1666, 0.0516], ["Ga", 0.8307, 0.5005, 0.0522], ["Ga", 0.0004, 0.8339, 0.0511], ["Ga", 0.9984, 0.3322, 0.0544], ["N", 0.0, 0.5, 0.0654], ["N", 0.1667, 0.8333, 0.0654], ["N", 0.0, 0.0, 0.0654], ["N", 0.1667, 0.3333, 0.0654], ["N", 0.3333, 0.6667, 0.0654], ["N", 0.3333, 0.1667, 0.0654], ["N", 0.5, 0.5, 0.0654], ["N", 0.6667, 0.8333, 0.0654], ["N", 0.5, 0.0, 0.0654], ["N", 0.6667, 0.3333, 0.0654], ["N", 0.8333, 0.6667, 0.0654], ["N", 0.8333, 0.1667, 0.0654], ["Ga", 0.0, 0.5, 0.105], ["Ga", 0.1667, 0.8333, 0.105], ["Ga", 0.0, 0.0, 0.105], ["Ga", 0.1667, 0.3333, 0.105], ["Ga", 0.3333, 0.6667, 0.105], ["Ga", 0.3333, 0.1667, 0.105], ["Ga", 0.5, 0.5, 0.105], ["Ga", 0.6667, 0.8333, 0.105], ["Ga", 0.5, 0.0, 0.105], ["Ga", 0.6667, 0.3333, 0.105], ["Ga", 0.8333, 0.6667, 0.105], ["Ga", 0.8333, 0.1667, 0.105], ["N", 0.1667, 0.6667, 0.1179], ["N", 0.3333, 1.0, 0.1179], ["N", 0.1667, 0.1667, 0.1179], ["N", 0.3333, 0.5, 0.1179], ["N", 0.5, 0.8333, 0.1179], ["N", 0.5, 0.3333, 0.1179], ["N", 0.6667, 0.6667, 0.1179], ["N", 0.8333, 1.0, 0.1179], ["N", 0.6667, 0.1667, 0.1179], ["N", 0.8333, 0.5, 0.1179], ["N", 0.0, 0.8333, 0.1179], ["N", 1.0, 0.3333, 0.1179], ["Ga", 0.1667, 0.6667, 0.1575], ["Ga", 0.3333, 1.0, 0.1575], ["Ga", 0.1667, 0.1667, 0.1575], ["Ga", 0.3333, 0.5, 0.1575], ["Ga", 0.5, 0.8333, 0.1575], ["Ga", 0.5, 0.3333, 0.1575], ["Ga", 0.6667, 0.6667, 0.1575], ["Ga", 0.8333, 1.0, 0.1575], ["Ga", 0.6667, 0.1667, 0.1575], ["Ga", 0.8333, 0.5, 0.1575], ["Ga", 0.0, 0.8333, 0.1575], ["Ga", 1.0, 0.3333, 0.1575], ["N", 0.0, 0.5, 0.1704], ["N", 0.1667, 0.8333, 0.1704], ["N", 0.0, 0.0, 0.1704], ["N", 0.1667, 0.3333, 0.1704], ["N", 0.3333, 0.6667, 0.1704], ["N", 0.3333, 0.1667, 0.1704], ["N", 0.5, 0.5, 0.1704], ["N", 0.6667, 0.8333, 0.1704], ["N", 0.5, 0.0, 0.1704], ["N", 0.6667, 0.3333, 0.1704], ["N", 0.8333, 0.6667, 0.1704], ["N", 0.8333, 0.1667, 0.1704], ["Ga", 0.0, 0.5, 0.21], ["Ga", 0.1667, 0.8333, 0.21], ["Ga", 0.0, 0.0, 0.21], ["Ga", 0.1667, 0.3333, 0.21], ["Ga", 0.3333, 0.6667, 0.21], ["Ga", 0.3333, 0.1667, 0.21], ["Ga", 0.5, 0.5, 0.21], ["Ga", 0.6667, 0.8333, 0.21], ["Ga", 0.5, 0.0, 0.21], ["Ga", 0.6667, 0.3333, 0.21], ["Ga", 0.8333, 0.6667, 0.21], ["Ga", 0.8333, 0.1667, 0.21], ["N", 0.1667, 0.6667, 0.2229], ["N", 0.3333, 1.0, 0.2229], ["N", 0.1667, 0.1667, 0.2229], ["N", 0.3333, 0.5, 0.2229], ["N", 0.5, 0.8333, 0.2229], ["N", 0.5, 0.3333, 0.2229], ["N", 0.6667, 0.6667, 0.2229], ["N", 0.8333, 1.0, 0.2229], ["N", 0.6667, 0.1667, 0.2229], ["N", 0.8333, 0.5, 0.2229], ["N", 0.0, 0.8333, 0.2229], ["N", 1.0, 0.3333, 0.2229], ["H", 0.3333, 1.0, 0.2435], ["H", 0.1667, 0.1667, 0.2435], ["H", 0.3333, 0.5, 0.2435], ["H", 0.5, 0.8333, 0.2435], ["H", 0.6667, 0.6667, 0.2435], ["H", 0.6667, 0.1667, 0.2435], ["H", 0.8333, 0.5, 0.2435], ["H", 0.0, 0.8333, 0.2435], ["H", 1.0, 0.3333, 0.2435], ["O", 0.14, 0.2643, 0.6633], ["O", 0.0552, 0.3758, 0.824], ["La", 0.0365, 0.3862, 0.8717], ["La", 0.743, 0.4187, 0.6333], ["O", 0.4802, 0.4774, 0.9642], ["La", 0.6876, 0.0318, 0.636], ["O", 0.982, 0.0049, 0.96], ["La", 0.7969, 0.4701, 0.7552], ["O", 0.8856, 0.7305, 0.8387], ["O", 0.9391, 0.4686, 0.9059], ["O", 0.5928, 0.2432, 0.7405], ["La", 0.3805, 0.7266, 0.6786], ["O", 0.3569, 0.2584, 0.8084], ["O", 0.192, 0.8507, 0.6053], ["O", 0.3968, 0.5828, 0.9161], ["O", 0.7846, 0.4507, 0.8021], ["O", 0.8253, 0.653, 0.6042], ["O", 0.9353, 0.4442, 0.6039], ["O", 0.2432, 0.8599, 0.8157], ["La", 0.6564, 0.0771, 0.7534], ["O", 0.8453, 0.6205, 0.6585], ["O", 0.2698, 0.5772, 0.9663], ["O", 0.6627, 0.341, 0.9614], ["O", 0.4685, 0.9444, 0.656], ["O", 0.2958, 0.4377, 0.8582], ["La", 0.3992, 0.2701, 0.7559], ["O", 0.0084, 0.1393, 0.7301], ["La", 0.2763, 0.4393, 0.809], ["La", 0.9654, 0.9294, 0.7601], ["La", 0.871, 0.16, 0.8114], ["O", 0.488, 0.127, 0.8571], ["O", 0.6231, 0.8683, 0.9071], ["O", 0.2792, 0.8405, 0.7094], ["La", 0.036, 0.6045, 0.8118], ["O", 0.2983, 0.1493, 0.9623], ["O", 0.0108, 0.0439, 0.8056], ["O", 0.0031, 0.5474, 0.7279], ["La", 0.3409, 0.3316, 0.6363], ["La", 0.8491, 0.586, 0.877], ["O", 0.7486, 0.8874, 0.6591], ["O", 0.3196, 0.1608, 0.6042], ["Lu", 0.3659, 0.0284, 0.6295], ["La", 0.6928, 0.6071, 0.8112], ["O", 0.9678, 0.7157, 0.7734], ["La", 0.4702, 0.8682, 0.8144], ["La", 0.382, 0.2752, 0.8634], ["O", 0.4924, 0.6547, 0.8111], ["O", 0.2188, 0.02, 0.7663], ["La", 0.6511, 0.6515, 0.9371], ["La", 0.6473, 0.0505, 0.8752], ["La", 0.2175, 0.7986, 0.7561], ["La", 0.1255, 0.0988, 0.6942], ["La", 0.7516, 0.8984, 0.7058], ["Lu", 0.6433, 0.2741, 0.8281], ["La", 0.9361, 0.9469, 0.8607], ["La", 0.4686, 0.1531, 0.9334], ["La", 0.5003, 0.6659, 0.7561], ["O", 0.1879, 0.5884, 0.7799], ["La", 0.4732, 0.0998, 0.6944], ["O", 0.1449, 0.5977, 0.6681], ["La", 0.3876, 0.7836, 0.9384], ["O", 0.5276, 0.4762, 0.6048], ["O", 0.6456, 0.8286, 0.9623], ["O", 0.527, 0.7095, 0.7113], ["O", 0.7387, 0.9605, 0.8416], ["O", 0.1803, 0.0475, 0.8538], ["O", 0.1861, 0.3682, 0.6053], ["O", 0.4503, 0.8597, 0.7665], ["O", 0.729, 0.8811, 0.7556], ["O", 0.3396, 0.1925, 0.7114], ["O", 0.637, 0.8358, 0.6044], ["La", 0.2345, 0.8665, 0.8679], ["O", 0.3854, 0.2896, 0.9102], ["O", 0.8878, 0.2329, 0.9641], ["O", 0.8028, 0.2701, 0.8505], ["O", 0.3126, 0.9258, 0.9138], ["O", 0.8166, 0.2696, 0.6478], ["O", 0.6309, 0.1038, 0.803], ["O", 0.6809, 0.6379, 0.8926], ["O", 0.2959, 0.4148, 0.759], ["O", 0.6154, 0.442, 0.8462], ["O", 0.5398, 0.0583, 0.6027], ["Lu", 0.8296, 0.3516, 0.9392], ["O", 0.1919, 0.9728, 0.6595], ["La", 0.0373, 0.7013, 0.6925], ["La", 0.0607, 0.399, 0.6416], ["O", 0.4277, 0.5729, 0.6512], ["O", 0.4269, 0.8238, 0.8617], ["O", 0.0034, 0.8204, 0.8942], ["O", 0.6435, 0.0346, 0.7071], ["La", 0.0821, 0.8807, 0.9381], ["La", 0.4959, 0.6606, 0.8736], ["La", 0.6461, 0.6794, 0.6344], ["O", 0.5032, 0.9969, 0.9625], ["O", 0.6123, 0.5234, 0.7653], ["O", 0.1891, 0.7985, 0.9647], ["O", 0.8571, 0.6838, 0.9597], ["O", 0.9615, 0.8618, 0.7123], ["La", 0.006, 0.8455, 0.6293], ["O", 0.8788, 0.2797, 0.7668], ["Lu", 0.2055, 0.0416, 0.8099], ["O", 0.9322, 0.1308, 0.8913], ["La", 0.2869, 0.3753, 0.9385], ["La", 0.0761, 0.3779, 0.7424], ["La", 0.8068, 0.0326, 0.9335], ["O", 0.503, 0.235, 0.6513], ["O", 0.6949, 0.1764, 0.9178], ["O", 0.9676, 0.9928, 0.6046], ["O", 0.074, 0.6162, 0.8579]]}, "definitions": "The barrier for holes is the channel's valence edge less the insulator's, and that for electrons is the insulator's conduction edge less the channel's. By our own rule, the glass's valence edge passes over one filled level for every 20 anions, which in oxides usually puts it 0.2 to 0.7 eV under the highest, and with nitrogen can put it further. Its conduction edge passes over up to as many empty levels that are spread over fewer than ten atoms.", "run_times": ["r²SCAN and HSE06 on the channel's crystal (4 atoms): 11 s on 16 vCPUs (Intel Xeon).", "melt, quench and vibrations of the glass with PET-MAD, 6 runs (95 atoms): 823 to 1,118 s each on 4 vCPUs (AMD EPYC, Intel Xeon).", "r²SCAN relaxation of the glass in the DFT code, 6 runs (95 atoms): 360 to 1,036 s each on 16 vCPUs (Intel Xeon).", "levels of the glass in the DFT code, once with HSE06 and twice with dielectric-dependent PBE0, 6 runs (95 atoms): 427 to 945 s each on 16 vCPUs (Intel Xeon).", "melt and quench of the insulator on the channel with PET-MAD, 10 runs (277 atoms): 819 to 1,405 s each on 16 vCPUs (AMD EPYC, Intel Xeon).", "r²SCAN relaxation of the stack in the DFT code, 10 runs (367 atoms): 796 to 1,752 s each on 16 vCPUs (Intel Xeon)."]}